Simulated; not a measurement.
{"title": "Selective deposition: binding and first reactions of AlCl₃ [aluminium trichloride] on amorphous SiO₂ with 4.1 OH per nm²", "notation": "A star marks what is bound to the surface.", "series": [{"series": "Selective deposition: AlCl₃ [aluminium trichloride] on each surface", "what_changes": "the surface"}, {"series": "Selective deposition: each precursor on amorphous SiO₂ with 4.1 OH per nm²", "what_changes": "the precursor"}], "method": {"slab": "The slab was cut from a glass that the learned potential PET-MAD-S 1.6 quenched from the melt, and that r²SCAN+rVV10 relaxed to zero stress. Its lower part is held, and the cut bonds there are capped with H or OH. That potential chose which silanols to condense, and annealed the top, and r²SCAN+rVV10 then chose among several forms. For this record DFT relaxed all but the 34 held atoms of the slab's 101 (Si₂₉H₁₂O₆₀), in a periodic cell of 12.05 by 12.04 Å at 91° (1.45 nm²) that is 30 Å high.", "dft": "Plane-wave PAW DFT, with a cutoff of 540 eV (around which the plane waves fade out), the Γ point alone, Gaussian smearing of 0.01 eV and a dipole correction. Each gas is one molecule in a box, at the same cutoff. Structures were converged on r²SCAN+rVV10's own forces, to 0.03 eV/Å unless a doubt says otherwise, by our optimiser, in which a learned potential only chooses the next point. Each energy is then a single point with a search for lower electronic states, magnetic ones included. The values in HSE06-D3(BJ), optB88-vdW, rev-vdW-DF2 and ωB97M-V are such single points on r²SCAN+rVV10's structures, and not those methods' own minima or saddles.", "search_for_poses": "Poses of the whole molecule were proposed by the learned potential PET-MAD-S 1.6.0 and another learned potential, from 208 starts and by brief heating. DFT relaxed 7 of the lowest. The bound state is the lowest that stayed whole, of those and of the reactions' own starts, and a lower one may exist.", "search_for_reactions": "The sorts of reaction were chosen by rule, from the molecule's groups and the face's sites. Each was searched with the potential PET-MAD (PET-MAD-S 1.6, learned from r²SCAN without spin), with D3(BJ) added, from many docked starts at a few sites of each kind and from the lowest poses, by climbing from half-made bonds and by driving them. A second search with a learned potential proposed further paths. DFT followed the likeliest paths of the likeliest sorts, going by their tops and by how firmly their products are held. A product is its own path's, and a lower one may lie at another site. A saddle has a negative curvature in DFT, and was followed down on both sides. No barrier was searched for between the gas, the bound state and a path's own start. A lower path, or another reaction altogether, may exist.", "warnings": "The optimiser's points go through the program's interface for dynamics, which can warn of a trajectory's energy whenever the search jumps to an unrelated structure. A real change of electronic state at a given structure shows against its single point, and is then listed as a doubt.", "states": "All of these are r²SCAN+rVV10's, unless a key names another method. An atom's number is its place in the cell, and a bonded neighbour is any atom within about 1.3 times the sum of the covalent radii, which at a saddle can be a mere contact. Energies count from the surface before the step, with any arriving gas far away. An imaginary wavenumber is from DFT's curvature along a direction that the optimiser's model gave, so its size is a lower limit. A slab's gap and edges are those of the whole thin slab at its k-points, surface states and underside included, so they aren't the material's own. Where a molecule has no bound empty level, its LUMO is a state of its box. The dipole is the whole cell's, and is positive where its positive end is on top. Lists of vibrations hold the other atoms still, and so can give a smaller imaginary one. Positions are those of the molecule and the atoms that hold it, with the vacuum along +z."}, "known_errors": ["This method's transition states missed our check against measurements: r²SCAN+rVV10 put 18 of 19, mostly of small molecules on silicon and metals, lower against the gas than experiments do, and was off by 0.38 eV on average (76% of their mean size, or 3.7 decades in a rate at 250 °C), and rev-vdW-DF2 by 0.30 eV (59%). A second check judged r²SCAN+rVV10's mean errors by pass marks that we fixed beforehand. Its measurements are mostly of small molecules, and its desorptions mostly of weakly bound ones, near 200 K. The 55 free-energy barriers to desorption from metals were 22% off, mostly too high, which passes, but is no better than guessing one value for all (rev-vdW-DF2 was 30% off, mostly too low, and misses). Without Au and Ag r²SCAN+rVV10's error is 32%, which would miss. The 31 on bare oxides and graphite were 18% off, which passes (rev-vdW-DF2 was 29% off, and misses). The 20 prefactors of desorption were 1.5 decades off, mostly too high, which only just passes, but is no better than guessing one value for all. The 16 free-energy barriers to a first reaction on metals were 26% off, mostly too low, which misses (rev-vdW-DF2 was 26% off, mostly too low, and misses). The 14 free-energy barriers to a layer's decomposition on metals were 51% off, mostly too high, which misses, and is no better than guessing one value for all (rev-vdW-DF2 was 50% off, and misses). The worst was four times too high, in a perfect layer that left its fragments no free site, and 3 more layers gave no value. The 10 chances that a precursor reacts at a collision were 4.2 decades off, too high in 8, which misses, and is no better than guessing one value for all (rev-vdW-DF2 was 4.0 decades off, too high in 8, and misses). About half of those references are our estimates from the dose that saturates a face, whereas the calculation is for its best site. The 12 chances that H₂ or CH₄ reacts at a collision with a metal were 1.6 decades off, too high in 12, which passes (rev-vdW-DF2 was 1.0 decades off, too high in 10, and passes). The 43 full layers' densities were 27% off, which misses. On metals the outcome was right for 42 of 43 molecules that react on heating, and 18 of 27 that leave whole, which misses. Another 5 of its slowest cases hadn't ended. No rate was checked for a precursor of Mo, Ru or Hf, on a native oxide, or for any precursor on a layer.", "In r²SCAN+rVV10, 39 bound states moved by 0.02 eV on average (1% of the binding), and by 0.2 eV at most. The tops of 34 fastest reactions moved by 0.11 eV (11% of the barrier): four were lower by 0.1 to 0.5 eV, and three were higher, the worst by 0.8 and 1.2 eV. Once a slower reaction's top fell by 0.5 eV, which made it the fastest. Both searches share their potentials and their rules for sites, so they can miss the same path.", "Outside the rates, energies are electronic ones, extrapolated to no smearing, with no zero-point, thermal or entropy terms and no spin–orbit coupling. They hold for this slab and coverage, and the slab's size wasn't varied for this case.", "The face is one ideal slab, without steps, defects or impurities other than any that its description names, and it carries one such molecule in each cell.", "These are calculated steps on ideal slabs, and no forecast of whether or where a film grows, even where the methods agree. A rule that we built on such steps called 22 of 50 published cases of selective deposition rightly (44%), where always saying “no selectivity” gets 25.", "The SiO₂ slab isn't in its lowest form. The values here count from the slab as it was prepared, unless they say otherwise."], "doubts": ["This is one patch of 1.5 nm² of one glass, whose sites differ from each other and from other patches'. It has strained small rings, and hollows about 5 Å deep."], "binding": {"reference": "The binding counts from another form of the surface, 0.02 eV below the prepared one in r²SCAN+rVV10, which was met in this search, so that the surface's own rearrangement isn't taken for binding. “The surface alone” below is that form, whose levels and dipole can differ from the prepared one's.", "value": {"quantity": "adsorption energy, which is negative where it binds. With its sign turned it's the barrier to desorption, if none lies in the way of adsorption", "eV": {"r²SCAN+rVV10": -1.88, "HSE06-D3(BJ)": -1.91, "optB88-vdW": -1.81, "rev-vdW-DF2": -1.67, "ωB97M-V": -1.79}, "agreement": "The slab's 5 methods with dispersion agree on the sign, and span 0.24 eV, or 13% of r²SCAN+rVV10's value."}, "relaxed_poses_above_the_lowest_in_r²SCAN+rVV10_eV": "0.00, 0.09, 0.09, 0.11, 0.11, 0.19, 0.26. These are the relaxations' own energies, before any search for a lower magnetic state.", "held_by": "1 bond between its Al and the face's O and 1 hydrogen bond between its Cl and the face's H", "shortest_distances_Å": {"its Al to the face's O": 1.85, "its Cl to the face's H": 2.28}, "its_most_stretched_bond": "Al–Cl, by 4%", "states": {"the surface alone": {"bonded_neighbours_Å": {"Si79": "O100 1.61, O70 1.62, O80 1.64, O68 1.65", "O100": "H101 0.97, Si79 1.61"}, "bader_charges_e": {"Si79": 3.34, "O100": -1.47}, "gap_eV": {"r²SCAN+rVV10": 6.19, "HSE06-D3(BJ)": 7.32}, "band_edges_from_the_vacuum_eV": {"r²SCAN+rVV10": {"highest_filled": -7.92, "lowest_empty": -1.73}, "HSE06-D3(BJ)": {"highest_filled": -8.86, "lowest_empty": -1.54}}, "dipole_e_Å": -0.34}, "the free molecule": {"bonded_neighbours_Å": {"Al102": "Cl104 2.07, Cl105 2.07, Cl103 2.07", "Cl103": "Al102 2.07"}, "bader_charges_e": {"Al102": 2.44, "Cl103": -0.81}, "homo_lumo_gap_eV": {"r²SCAN+rVV10": 6.51, "HSE06-D3(BJ)": 7.14}}, "the bound molecule": {"bonded_neighbours_Å": {"Si79": "O70 1.60, O80 1.62, O68 1.63, O100 1.67", "O100": "H101 1.04, Si79 1.67, Al102 1.85", "Al102": "O100 1.85, Cl105 2.09, Cl103 2.11, Cl104 2.16", "Cl103": "Al102 2.11"}, "bader_charges_e": {"Si79": 3.34, "O100": -1.58, "Al102": 2.5, "Cl103": -0.83, "sum over the atoms from the gas": 0.02}, "gap_eV": {"r²SCAN+rVV10": 5.55, "HSE06-D3(BJ)": 6.41}, "dipole_e_Å": -0.94}}, "vibrations": {"method": "r²SCAN+rVV10, harmonic, with imaginary wavenumbers written as negative", "moving_atoms": "HAlCl3O", "zero_point_energy_less_the_reactants_eV": 0.02, "wavenumbers_per_cm": [2475, 1424, 902, 762, 584, 564, 504, 386, 276, 253, 161, 157, 105, 89, 84, 58, 40, 25]}, "positions_Å": "O68 11.72 6.12 13.39; O70 9.67 7.25 14.67; Si79 11.17 6.68 14.81; O80 12.19 7.78 15.43; O100 11.01 5.42 15.89; H101 10.01 5.15 15.91; Al102 12.08 4.41 17.00; Cl103 13.46 3.48 15.70; Cl104 10.58 3.03 17.71; Cl105 12.88 5.67 18.46"}, "reactions": [{"sort": "exchange of its Cl with the face's O–H", "equation": "O–H* + AlCl₃ → O–AlCl₂* + HCl", "reacting_bonds": {"where_the_path's_search_began": "at an OH bonded to one Si, with the proton of a neighbour, an OH bonded to one Si", "bonds_to_form": ["H99–Cl103", "Al102–O96"], "bonds_to_break": ["O98–H99"], "pairs_that_the_search_drew_together": ["H97–O98"], "bonds_free_to_break_or_stay": ["Al102–Cl103", "O96–H97"]}, "outcome": "One saddle was found on the path. The product has a lower form, which DFT relaxed from another start, and the way to it wasn't calculated.", "reference": "Its energies count from the prepared surface, unlike the binding's. A barrier from the bound molecule, and the rates, take each state from its own form of the surface, and the plain difference of the two states' energies is 0.02 eV larger.", "values": [{"quantity": "barrier, from the bound molecule to the highest saddle", "eV": {"r²SCAN+rVV10": 0.68, "HSE06-D3(BJ)": 0.77, "optB88-vdW": 0.73, "rev-vdW-DF2": 0.69, "ωB97M-V": 0.75}, "agreement": "The slab's 5 methods with dispersion span 0.09 eV, or 13% of r²SCAN+rVV10's value."}, {"quantity": "energy of the highest saddle, from the reactants apart", "eV": {"r²SCAN+rVV10": -1.2, "HSE06-D3(BJ)": -1.14, "optB88-vdW": -1.09, "rev-vdW-DF2": -0.98, "ωB97M-V": -1.04}, "agreement": "The slab's 5 methods with dispersion agree on the sign, and span 0.22 eV, or 18% of r²SCAN+rVV10's value."}, {"quantity": "reaction energy with all the products on the surface, from the reactants apart", "eV": {"r²SCAN+rVV10": -1.21, "HSE06-D3(BJ)": -1.17, "optB88-vdW": -1.12, "rev-vdW-DF2": -0.99, "ωB97M-V": -1.14}, "agreement": "The slab's 5 methods with dispersion agree on the sign, and span 0.22 eV, or 18% of r²SCAN+rVV10's value."}, {"quantity": "reaction energy with the by-product in the gas, from the reactants apart", "eV": {"r²SCAN+rVV10": -0.86, "HSE06-D3(BJ)": -0.85, "optB88-vdW": -0.81, "rev-vdW-DF2": -0.7, "ωB97M-V": -0.87}, "agreement": "The slab's 5 methods with dispersion agree on the sign, and span 0.17 eV, or 20% of r²SCAN+rVV10's value."}, {"quantity": "the same, with the product in its settled form", "eV": {"r²SCAN+rVV10": -1.38, "HSE06-D3(BJ)": -1.36, "optB88-vdW": -1.32, "rev-vdW-DF2": -1.22, "ωB97M-V": -1.35}, "agreement": "The slab's 5 methods with dispersion agree on the sign, and span 0.16 eV, or 12% of r²SCAN+rVV10's value."}, {"quantity": "desorption energy of the by-product, which includes the surface's relaxation afterwards, with no barrier searched for", "eV": {"r²SCAN+rVV10": 0.35, "HSE06-D3(BJ)": 0.31, "optB88-vdW": 0.31, "rev-vdW-DF2": 0.29, "ωB97M-V": 0.27}, "agreement": "The slab's 5 methods with dispersion agree on the sign, and span 0.08 eV, or 23% of r²SCAN+rVV10's value."}], "states": [{"state": "the path's start", "is": "a minimum", "energy_eV": -1.45, "lengths_Å": {"H99–Cl103": 2.18, "Al102–O96": 1.92, "O98–H99": 0.98, "H97–O98": 1.45, "Al102–Cl103": 2.2, "O96–H97": 1.04}, "bonded_neighbours_Å": {"O96": "H97 1.04, Si72 1.66, Al102 1.92", "H97": "O96 1.04", "O98": "H99 0.98, Si74 1.63", "H99": "O98 0.98", "Al102": "O96 1.92, O100 2.19, Cl104 2.13, Cl105 2.18, Cl103 2.20", "Cl103": "Al102 2.20"}, "bader_charges_e": {"O96": -1.58, "H97": 0.68, "O98": -1.46, "H99": 0.65, "Al102": 2.52, "Cl103": -0.81, "sum over the atoms from the gas": 0.06}, "gap_eV": {"r²SCAN+rVV10": 5.29, "HSE06-D3(BJ)": 6.15}, "dipole_e_Å": -1.06, "other_bonds_since_the_reactants": "O100–Al102 formed"}, {"state": "the saddle", "is": "a saddle", "energy_eV": -1.2, "lengths_Å": {"H99–Cl103": 1.43, "Al102–O96": 1.78, "O98–H99": 1.37, "H97–O98": 1.01, "Al102–Cl103": 2.49, "O96–H97": 1.57}, "angles_deg": {"O98–H99–Cl103": 156, "Al102–Cl103–H99": 87, "Cl103–Al102–O96": 90, "H97–O96–Al102": 106}, "imaginary_wavenumber_per_cm": 102, "bonded_neighbours_Å": {"O96": "Si72 1.61, Al102 1.78", "H97": "O98 1.01", "O98": "H97 1.01, Si74 1.64", "H99": "Cl103 1.43", "Al102": "O96 1.78, O100 2.03, Cl104 2.12, Cl105 2.16, Cl103 2.49", "Cl103": "H99 1.43, Al102 2.49"}, "bader_charges_e": {"O96": -1.66, "H97": 0.66, "O98": -1.44, "H99": 0.51, "Al102": 2.53, "Cl103": -0.58}, "gap_eV": {"r²SCAN+rVV10": 5.9, "HSE06-D3(BJ)": 6.77}, "dipole_e_Å": -0.78, "other_bonds_since_the_reactants": "O100–Al102 formed"}, {"state": "the path's end", "is": "a minimum", "energy_eV": -1.21, "lengths_Å": {"H99–Cl103": 1.33, "Al102–O96": 1.76, "O98–H99": 1.64, "H97–O98": 0.99, "Al102–Cl103": 2.69, "O96–H97": 1.64}, "bonded_neighbours_Å": {"O96": "Si72 1.61, Al102 1.76", "H97": "O98 0.99", "O98": "H97 0.99, Si74 1.62", "H99": "Cl103 1.33", "Al102": "O96 1.76, O100 1.98, Cl104 2.11, Cl105 2.14, Cl103 2.69", "Cl103": "H99 1.33, Al102 2.69"}, "bader_charges_e": {"O96": -1.67, "H97": 0.65, "O98": -1.47, "H99": 0.43, "Al102": 2.53, "Cl103": -0.46}, "gap_eV": {"r²SCAN+rVV10": 6.06, "HSE06-D3(BJ)": 6.91}, "dipole_e_Å": -0.68, "other_bonds_since_the_reactants": "O100–Al102 formed"}, {"state": "the surface after the step", "is": "a minimum", "lengths_Å": {"Al102–O96": 1.74, "H97–O98": 0.97, "O96–H97": 1.75}, "bonded_neighbours_Å": {"O96": "Si72 1.61, Al102 1.74", "H97": "O98 0.97", "O98": "H97 0.97, Si74 1.60", "Al102": "O96 1.74, O100 1.89, Cl104 2.10, Cl105 2.10"}, "bader_charges_e": {"O96": -1.68, "H97": 0.64, "O98": -1.48, "Al102": 2.53}, "gap_eV": {"r²SCAN+rVV10": 6.03, "HSE06-D3(BJ)": 7.05}, "band_edges_from_the_vacuum_eV": {"r²SCAN+rVV10": {"highest_filled": -8.25, "lowest_empty": -2.22}, "HSE06-D3(BJ)": {"highest_filled": -9.13, "lowest_empty": -2.08}}, "dipole_e_Å": -0.62, "other_bonds_since_the_reactants": "O100–Al102 formed"}, {"state": "the leaving gas", "is": "a molecule of HCl", "lengths_Å": {"H99–Cl103": 1.28}, "bonded_neighbours_Å": {"H99": "Cl103 1.28", "Cl103": "H99 1.28"}, "bader_charges_e": {"H99": 0.29, "Cl103": -0.29}, "homo_lumo_gap_eV": {"r²SCAN+rVV10": 7.77, "HSE06-D3(BJ)": 8.29}}, {"state": "the settled product", "bonded_neighbours_Å": {"O96": "H97 1.01, Si72 1.68, Al102 1.89", "H97": "O96 1.01", "O98": "H101 0.97, Si74 1.64", "Al102": "O100 1.72, O96 1.89, Cl104 2.09, Cl105 2.14"}, "bader_charges_e": {"O96": -1.57, "H97": 0.68, "O98": -1.44, "Al102": 2.53}, "gap_eV": {"r²SCAN+rVV10": 5.76, "HSE06-D3(BJ)": 6.64}, "dipole_e_Å": -0.92}], "vibrations_at_its_top": {"method": "r²SCAN+rVV10, harmonic, with imaginary wavenumbers written as negative", "moving_atoms": "H3AlCl3O3Si", "zero_point_energy_less_the_reactants_eV": -0.07, "wavenumbers_per_cm": [3770, 2967, 1486, 1310, 1014, 1008, 987, 889, 778, 708, 699, 688, 666, 636, 544, 469, 429, 371, 332, 321, 317, 246, 241, 217, 203, 171, 141, 130, 93, 75, 70, 54, -83]}, "positions_Å": {"the saddle": "Si72 8.27 6.45 14.73; Si74 7.38 1.88 14.80; O96 8.45 5.15 15.67; H97 7.53 3.88 15.70; O98 7.18 2.99 15.99; H99 7.29 3.31 17.31; O100 11.09 5.44 15.92; Al102 9.50 5.02 17.11; Cl103 7.58 4.15 18.43; Cl104 9.58 6.85 18.18; Cl105 10.62 3.26 17.69", "the surface after the step": "Si72 8.25 6.41 14.72; Si74 7.34 1.90 14.86; O96 8.45 5.12 15.65; H97 7.38 3.77 15.97; O98 7.12 2.85 16.13; O100 11.16 5.43 15.93; Al102 9.61 5.02 16.94; Cl104 9.32 6.61 18.28; Cl105 10.16 3.17 17.78"}}], "rates": {"about": "Rates are by transition-state theory, from each named method's energies on r²SCAN+rVV10's structures, with a value for each temperature. The spread is the range of the methods' logarithms. rev-vdW-DF2 and optB88-vdW are close kin, so their agreement shows little. Gases are ideal, with their translation, rigid rotation, symmetry number and spin. Calculated vibrations are r²SCAN+rVV10's harmonic ones, of the whole molecule and of the surface's light atoms that it engages. A small imaginary one counts as real, and any under 50 cm⁻¹ is raised to that. Every site is taken to cover 0.2 nm², to match the calculated one, to ignore its neighbours and to trap each molecule that strikes it while it's empty. Desorption follows from that by detailed balance. “At once” marks a constant over kT/h, about 10¹³ s⁻¹, where this theory fails and no spread is given. A reaction's rate is how fast an unreacted site is converted for good, if that were its only reaction. A product can fall back until its by-product leaves, or until a further step uses it up, which is assumed to take a second. Only the time that a site spends unreacted is counted, so a rate can exceed that step's. The rate includes the wait for a molecule, so it can't exceed the collisions, and methods that all reach that limit may still differ on the barrier. Tunnelling, other conformers and a weakly bound molecule's free gliding are left out, so the spread isn't the whole error. These are single steps on an ideal face, and not rates of growth.", "celsius": [150, 250, 350, 450], "gas_pressure_Pa": 10, "log10_collisions_with_a_site_per_second": [4.3, 4.3, 4.3, 4.2], "the_whole_molecule": {"vibrations": "calculated", "entropy_of_adsorption_J_per_mol_K_at_250_C_and_1_bar": -174, "desorption": {"log10_prefactor_per_second_at_250_C": 17.2, "arrhenius_activation_energy_eV_at_250_C": {"r²SCAN+rVV10": 1.8, "rev-vdW-DF2": 1.59, "optB88-vdW": 1.73, "HSE06-D3(BJ)": 1.83, "ωB97M-V": 1.71}, "log10_rate_constant_per_second": {"r²SCAN+rVV10": [-4.3, -0.2, 2.6, 4.6], "rev-vdW-DF2": [-1.8, 1.8, 4.3, 6.0], "optB88-vdW": [-3.5, 0.5, 3.1, 5.0], "HSE06-D3(BJ)": [-4.7, -0.5, 2.3, 4.4], "ωB97M-V": [-3.3, 0.7, 3.3, 5.2], "spread": [2.9, 2.3, 2.0, 1.6]}}, "log10_share_of_sites_taken_if_it_did_not_react": {"r²SCAN+rVV10": [0.0, 0.0, 0.0, -0.5], "rev-vdW-DF2": [0.0, 0.0, -0.3, -1.8], "optB88-vdW": [0.0, 0.0, 0.0, -0.9], "HSE06-D3(BJ)": [0.0, 0.0, 0.0, -0.4], "ωB97M-V": [0.0, 0.0, 0.0, -1.0], "spread": [0.0, 0.0, 0.3, 1.4]}}, "reactions": [{"equation": "O–H* + AlCl₃ → O–AlCl₂* + HCl", "vibrations": "calculated", "over_its_transition_state_from_the_bound_molecule": {"log10_prefactor_per_second_at_250_C": 11.8, "arrhenius_activation_energy_eV_at_250_C": {"r²SCAN+rVV10": 0.58, "rev-vdW-DF2": 0.59, "optB88-vdW": 0.63, "HSE06-D3(BJ)": 0.67, "ωB97M-V": 0.65}, "log10_rate_constant_per_second": {"r²SCAN+rVV10": [4.9, 6.2, 7.1, 7.8], "rev-vdW-DF2": [4.8, 6.1, 7.0, 7.7], "optB88-vdW": [4.3, 5.8, 6.7, 7.4], "HSE06-D3(BJ)": [3.8, 5.3, 6.4, 7.1], "ωB97M-V": [4.0, 5.5, 6.5, 7.3], "spread": [1.1, 0.9, 0.7, 0.7]}}, "log10_reverse_rate_constant_per_second": {"r²SCAN+rVV10": [12.3, 12.2, 12.1, 12.1], "rev-vdW-DF2": [12.2, 12.2, 12.1, 12.1], "optB88-vdW": [12.0, 12.0, 11.9, 11.9], "HSE06-D3(BJ)": [12.1, 12.1, 12.0, 12.0], "ωB97M-V": [11.2, 11.3, 11.4, 11.5], "spread": [1.1, 0.9, 0.7, 0.6]}, "desorption_of_its_by_product": {"log10_prefactor_per_second_at_250_C": 15.7, "arrhenius_activation_energy_eV_at_250_C": {"r²SCAN+rVV10": 0.29}, "log10_rate_constant_per_second": {"r²SCAN+rVV10": [12.2, 12.9, "at once", "at once"], "rev-vdW-DF2": [12.9, "at once", "at once", "at once"], "optB88-vdW": [12.7, "at once", "at once", "at once"], "HSE06-D3(BJ)": [12.6, "at once", "at once", "at once"], "ωB97M-V": ["at once", "at once", "at once", "at once"]}}, "log10_chance_that_a_colliding_molecule_reacts_before_it_leaves": {"r²SCAN+rVV10": [0.0, 0.0, 0.0, 0.0], "rev-vdW-DF2": [0.0, 0.0, 0.0, 0.0], "optB88-vdW": [0.0, 0.0, 0.0, 0.0], "HSE06-D3(BJ)": [0.0, 0.0, 0.0, 0.0], "ωB97M-V": [0.0, 0.0, 0.0, 0.0], "spread": [0.0, 0.0, 0.0, 0.0]}, "log10_rate_per_site_per_second": {"r²SCAN+rVV10": [4.1, 4.3, 4.3, 4.2], "rev-vdW-DF2": [4.2, 4.3, 4.3, 4.2], "optB88-vdW": [4.0, 4.3, 4.3, 4.2], "HSE06-D3(BJ)": [3.6, 4.3, 4.3, 4.2], "ωB97M-V": [3.9, 4.3, 4.3, 4.2], "spread": [0.6, 0.0, 0.0, 0.0]}}]}, "run_times": ["placing of the adsorbate's starts, by geometry alone: 3 s on 4 vCPUs (AMD EPYC).", "relaxations with a learned potential, and not DFT, 2 runs (105 atoms): 1 to 34 s each on one shared H100.", "anneals by molecular dynamics, and relaxations with a learned potential, and not DFT, 2 runs (103 to 105 atoms): 42 to 66 s each on one shared H100.", "search for poses with the learned potential PET-MAD-S 1.6.0 and D3 (105 atoms): 1,630 s on 16 vCPUs (AMD EPYC).", "r²SCAN+rVV10 relaxation, with the learned potential PET-MAD choosing the steps, 13 runs (101 to 105 atoms): 36 to 184 s each on 16 vCPUs (AMD EPYC, Intel Xeon).", "r²SCAN+rVV10 single point, with a search for lower electronic states, 11 runs (101 to 105 atoms): 43 to 273 s each on 16 vCPUs (AMD EPYC, Intel Xeon).", "r²SCAN+rVV10 relaxation of a molecule in the DFT code, with the learned potential PET-MAD choosing the steps, 2 runs (2 to 4 atoms): 20 to 44 s each on 8 vCPUs (Intel Xeon).", "r²SCAN+rVV10 single point of a molecule in the DFT code, with a search for lower electronic states, 2 runs (2 to 4 atoms): 34 to 52 s each on 8 vCPUs (Intel Xeon).", "search for the step's paths with the learned potential PET-MAD and D3(BJ) (105 atoms): 2,551 s on 16 vCPUs (Intel Xeon).", "first guesses at the step's saddles with the learned potential PET-MAD and D3(BJ) (105 atoms): 441 s on 16 vCPUs (AMD EPYC).", "searches for saddles and their ends with a learned potential, and not DFT, 3 runs (105 atoms): 38 to 205 s each on one shared H100.", "turning groups about their bonds, with no energies: 3 s on 4 vCPUs (AMD EPYC).", "checks of the proposed structures with the learned potential PET-MAD and D3(BJ) (105 atoms): 515 s on 8 vCPUs (AMD EPYC).", "r²SCAN+rVV10 search for saddles and their ends in the DFT code, with the learned potential PET-MAD choosing the steps (105 atoms): 5,187 s on 32 vCPUs (Intel Xeon).", "rev-vdW-DF2 single point of a molecule in the DFT code, with a search for lower electronic states, 2 runs (2 to 4 atoms): 16 to 33 s each on 8 vCPUs (AMD EPYC, Intel Xeon).", "optB88-vdW single point of a molecule in the DFT code, with a search for lower electronic states, 2 runs (2 to 4 atoms): 14 to 34 s each on 8 vCPUs (AMD EPYC, Intel Xeon).", "HSE06-D3(BJ) single point of a molecule in the DFT code, with a search for lower electronic states, 2 runs (2 to 4 atoms): 28 s each on 8 vCPUs (Intel Xeon).", "ωB97M-V single point of a molecule in the DFT code, with a search for lower electronic states, 2 runs (2 to 4 atoms): 55 to 83 s each on 8 vCPUs (Intel Xeon).", "rev-vdW-DF2 single point, with a search for lower electronic states, 4 runs (101 to 105 atoms): 28 to 56 s each on 16 vCPUs (AMD EPYC, Intel Xeon).", "optB88-vdW single point, with a search for lower electronic states, 4 runs (101 to 105 atoms): 28 to 92 s each on 16 vCPUs (AMD EPYC, Intel Xeon).", "HSE06-D3(BJ) single point, with a search for lower electronic states (101 atoms): 16 s on one H200.", "ωB97M-V single point, with a search for lower electronic states (101 atoms): 32 s on one H200.", "rev-vdW-DF2 single points on 4 structures in the DFT code, with a search for lower electronic states (105 atoms): 359 s on 16 vCPUs (Intel Xeon).", "optB88-vdW single points on 4 structures in the DFT code, with a search for lower electronic states (105 atoms): 520 s on 16 vCPUs (Intel Xeon).", "HSE06-D3(BJ) single points on 4 structures in the DFT code, with a search for lower electronic states (105 atoms): 1,946 s on 16 vCPUs (Intel Xeon).", "ωB97M-V single points on 4 structures in the DFT code, with a search for lower electronic states (105 atoms): 4,997 s on 16 vCPUs (Intel Xeon).", "r²SCAN+rVV10 force constants by finite differences in the DFT code, 6 runs (101 to 105 atoms): 311 to 2,316 s each on 16 vCPUs (AMD EPYC, Intel Xeon).", "r²SCAN+rVV10 force constants by finite differences in the DFT code, 2 runs (2 to 4 atoms): 47 to 80 s each on 8 vCPUs (AMD EPYC).", "HSE06-D3(BJ) single point, with a search for lower electronic states, 3 runs (101 to 105 atoms): 156 to 467 s each on 16 vCPUs (AMD EPYC, Intel Xeon).", "ωB97M-V single point, with a search for lower electronic states, 3 runs (101 to 105 atoms): 512 to 1,430 s each on 16 vCPUs (AMD EPYC, Intel Xeon)."]}